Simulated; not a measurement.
{"formula": "AgAl2O2(AsO4)", "space_group": "C2/c", "property": "electric field gradients and quadrupole couplings", "method": {"name": "r²SCAN", "program": "dft", "known_error": "In our tests on 74 crystals, 83 quadrupole couplings of various elements lay typically 10% from the measured ones, and within 25% four times in five, though small ones can be far off."}, "notes": ["The gradients are for atoms at rest. Vzz is the tensor's principal value of largest size. A coupling is the size of eQVzz/h, for the isotope's tabulated quadrupole moment Q (Stone, IAEA, INDC(NDS)-0833, 2021). A site's number counts its element's sites in the structure's order.", "The remaining notes are on the crystal's structure and ground state.", "r²SCAN puts Cu's and Ag's filled d levels too high, so such a compound's gap is typically 0.8 to 1.5 eV too narrow, and can close."], "caution": "Some of these results are doubtful; see the notes after them.", "values": {"sites": {"Ag": {"Vzz_1e21_V_per_m2": 7.1, "asymmetry": 0.97}, "Al": {"Vzz_1e21_V_per_m2": -1.91, "asymmetry": 0.46, "isotope": "27Al", "quadrupole_coupling_size_MHz": 6.76, "highest_NQR_line_MHz": 1.95}, "As": {"Vzz_1e21_V_per_m2": -0.78, "asymmetry": 0.97, "isotope": "75As", "quadrupole_coupling_size_MHz": 5.85, "highest_NQR_line_MHz": 3.35}, "O1": {"Vzz_1e21_V_per_m2": 14.1, "asymmetry": 0.38, "isotope": "17O", "quadrupole_coupling_size_MHz": 8.71, "highest_NQR_line_MHz": 2.54}, "O2": {"Vzz_1e21_V_per_m2": 3.48, "asymmetry": 0.95, "isotope": "17O", "quadrupole_coupling_size_MHz": 2.16, "highest_NQR_line_MHz": 0.575}, "O3": {"Vzz_1e21_V_per_m2": 12.5, "asymmetry": 0.25, "isotope": "17O", "quadrupole_coupling_size_MHz": 7.73, "highest_NQR_line_MHz": 2.29}}}, "structure": {"cell": {"a": 8.638, "b": 11.005, "c": 5.808, "beta": 114.14}, "sites": [["Ag", "4e", 0, 0.1026, 0.25], ["Al", "8f", 0.1266, 0.426, 0.1594], ["As", "4e", 0, 0.8036, 0.25], ["O", "8f", 0.0926, 0.2744, 0.0193], ["O", "8f", 0.1196, 0.4504, 0.4594], ["O", "8f", 0.1376, 0.1006, 0.7024]], "relaxed_in": "r²SCAN", "starting_structure": "a calculated one from the Alexandria database"}, "ground_state": {"method": "r²SCAN", "program": "dft", "energy_above_hull_meV_per_atom": 70, "magnetic_order": "none"}, "notes_on_the_results": {"notes": ["By Löwdin's projections, As's p orbital along the axis of Vzz holds 0.66 electrons, and the two across it 0.66 each on average. These counts move charge from anions to cations, so they compare only between sites with like neighbours, and to about 0.03 electron. In our tests an imbalance of under 0.2 electron followed the gradient poorly.", "Where the asymmetry is near 1, Vzz's sign and axis say little."]}, "run_times": {"this_property": ["r²SCAN single point with electric field gradients (20 atoms, 175 k-points): 9 s on 16 vCPUs (AMD EPYC).", "r²SCAN single point (20 atoms, 175 k-points): 11 s on 16 vCPUs (AMD EPYC).", "Together these used 5.3 vCPU-minutes."]}}